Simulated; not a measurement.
{"formula": "C3H3InO6", "space_group": "P6_3", "property": "point defect", "of": {"defect": "N on O's site", "site": ["O", "6c", 0.0196, 0.5775, 0.7601]}, "method": {"name": "r²SCAN+rVV10 supercell at one k-point, searched from several starting structures in PBEsol, corrected for its size, and set against HSE06's band edges", "program": "VASP 6.6.1, with our DFT code for the band edges and the permittivity, and pydefect 0.10.1 for the correction", "known_error": "Twenty-four acceptors' levels were 0.26 eV from measured ones on average, and mostly too deep; formation energies were 0.5 eV off for Schottky and Frenkel pairs, nearly all in halides, and a like calculation of neutral oxygen vacancies was 0.8 eV off."}, "notes": ["Charges from +1 to −1 were calculated, in a supercell of 156 atoms whose images lie 12.5 Å apart. There, at one mean-value k-point, away from Γ, VASP relaxed twelve defect structures with PBEsol, and then, with r²SCAN+rVV10, the best at each charge that the defect held. A relaxation stops, often at its first step in the second functional, once it is predicted to gain under 4 meV more in the first or 8 meV in the second, and that gain is counted. One that runs out of steps may have up to 50 meV left. The size correction (after Kumagai and Oba) uses a static permittivity of 4.6 to 5.0 by axis. Of three sites it is on the one that is lowest at a charge of −1, by 0.20 and 0.32 eV in PBEsol. Its other charges were started only there, and on another site its levels may differ. Of the six sites that O has, only three were calculated.", "The remaining notes are on the crystal's structure and ground state.", "The gap in r²SCAN+rVV10 is typically 20 to 30% too narrow, by our tests."], "caution": "Some of these results are doubtful; see the notes after them.", "structure": {"cell": {"a": 12.521, "c": 6.734}, "sites": [["In", "6c", 0.0199, 0.3458, 0], ["H", "6c", -0.0148, 0.1419, 0.6744], ["H", "6c", 0.2039, 0.6971, 0.788], ["H", "6c", 0.2197, 0.5382, 0.268], ["C", "6c", 0.0802, 0.2182, 0.6601], ["C", "6c", 0.1251, 0.6066, 0.8239], ["C", "6c", 0.2243, 0.7639, 0.2827], ["O", "6c", 0.0196, 0.5775, 0.7601], ["O", "6c", 0.0477, 0.8485, 0.5531], ["O", "6c", 0.1124, 0.3187, 0.7478], ["O", "6c", 0.1469, 0.5374, 0.9313], ["O", "6c", 0.1555, 0.6815, 0.4043], ["O", "6c", 0.1736, 0.3647, 0.1812]], "relaxed_in": "r²SCAN+rVV10", "starting_structure": "a measured one from the Crystallography Open Database"}, "values": {"host_band_gap_eV": 6.8, "stable_charges": [1, -1], "transition_levels": [{"charges": "+1/-1", "above_valence_band_eV": 3.57, "below_conduction_band_eV": 3.23}], "formation_energy_with_fermi_level_at_valence_band_top_eV": {"+1": -1.02, "0": 2.76, "-1": 6.12}, "formation_energy_with_fermi_level_in_mid_gap_eV": 2.38, "growth_for_these_energies": {"chemical_potentials_from_elements_at_0_K_eV": {"N": -1.03, "O": -2.08}, "in_equilibrium_with": ["the phases into which the crystal would decompose, in its place", "elemental C", "N₂ gas at 1000 K and 1 bar", "solid CO₂ from the Materials Project", "solid In(OH)₃ from the Materials Project", "solid InO(OH) from the Materials Project"]}, "capture_of_a_carrier": {"charge_before": 0, "captures": "electron", "zero_phonon_line_eV": 3.44, "relaxation_energy_eV": 2.69, "mean_phonon_energy_meV": null, "huang_rhys_factor": null, "classical_barrier_to_nonradiative_capture_eV": null, "emission_peak_if_radiative_eV": null, "emission_width_at_300_K_eV": null}}, "ground_state": {"method": "r²SCAN+rVV10", "program": "our DFT code", "energy_above_hull_meV_per_atom": 130, "magnetic_order": "none"}, "notes_on_the_results": {"notes": ["Aligned by the mean electrostatic potential, HSE06's valence-band top lies 0.78 eV below r²SCAN+rVV10's, and its conduction-band bottom 0.57 eV above r²SCAN+rVV10's, whose gap is 5.46 eV with the supercell's settings. Unless it is said below, a deep level stays put while those edges move, so its depth changes by that edge's shift.", "The level (+1/−1) takes more than one electron at once (negative U), and there the charge 0 lies 0.21 eV higher.", "At a charge of −1, it has 1 C at 1.30 Å, where O had 1 C at 1.26 Å, and lies 0.5 Å off the site. At a charge of +1, it has 1 H at 1.12 Å and 1 C at 1.22 Å, where O had 1 C at 1.26 Å, and lies 1.0 Å off the site, and one H atom has moved 1.6 Å off its site.", "By these energies the crystal can't form from H₂ and O₂ at 1000 K and 1 bar (−0.71 eV for H and −1.10 eV for O), so, of the growths that its competing phases allow, the one that needs the least of those gases is taken, whether or not it is the best. These energies put the crystal 130 meV per atom above its competing phases of other formulas, so it is taken as level with them, which narrows the chemical potentials' range or fixes them.", "At a charge of 0 the defect can capture an electron from the conduction-band bottom, which frees 3.44 eV. The atoms then rearrange, by 14.3 amu^½ Å in mass-weighted distance, and give 2.69 eV to phonons, so the emission peaks at 0.75 eV. Of that relaxation, 0.30 eV is the correction for the cell's size, mostly for the ions' polarisation beyond it. The motion and its forces are only those within the cell. An atom moves by 1.5 Å or more, so that distance is too long if a like site lies nearer. By the forces that set off that motion, the phonons' mean energy is 58 meV, and so the Huang–Rhys factor is 47. That makes the band 0.93 eV wide at half its height in the cold, and 1.03 eV at 300 K. The two states' parabolas cross 0.05 eV up, which is the classical barrier to capture without light. Any error in HSE06's gap passes into these energies. This capture is at the level (0/−1), 3.36 eV above the valence-band top and 3.44 eV below the conduction-band bottom. That isn't among the levels above, since the state at a charge of 0 misses being stable by 0.21 eV where it comes nearest. In that state, with one unpaired electron and 79% of the atoms' spin on one C and one O, it has 1 H at 1.02 Å and 1 C at 1.28 Å, where O had 1 C at 1.26 Å, and lies 1.0 Å off the site, and one H atom has moved 2.0 Å off its site. One pair of parabolas doesn't describe so long a move, so the phonons' energy, the Huang–Rhys factor and the barrier can't be trusted. By these energies so much of what the capture frees goes to phonons that it would hardly give light, so its peak and width are only for information. The electron is taken from its band's edge, though by this method it first traps itself in this crystal, by 1.42 eV, which would lower the zero-phonon line by as much. In our tests in GaN, this method's emission peaks were 0.15 to 0.9 eV too low.", "With the Fermi level less than 1.02 eV above the valence-band top, or less than 0.68 eV below the conduction-band bottom, its energy is below zero, so it would form until it had pushed the Fermi level back. No growth is in equilibrium with so unstable a crystal. Its own atoms' chemical potentials are on average 0.13 eV higher than those that are used, and one element's may be many times that, which would shift the formation energies, but not the levels.", "Only the nearest neighbours are listed, so longer bonds may be left out. HSE06 often makes so wide a gap too narrow, by a few tenths of an eV or, in the widest, by over 2 eV, so levels may lie further from one edge or both than is given, and one just inside the true gap may be missed. The edges' error also passes into the formation energies of charged states, and of those with a shallow or localised carrier."]}, "run_times": {"this_property": ["Our DFT code, r²SCAN single point, 2 runs (78 atoms): 17 s (16 k-points) and 25 s (54 k-points) on 16 vCPUs.", "Our DFT code, r²SCAN single point with band energies, 3 runs (78 atoms): from 13 s (16 k-points, bands at 3 k-points) to 29 s (16 k-points, bands at 28 k-points) on 16 vCPUs (AMD EPYC), summing to 61 s.", "Our DFT code, HSE06 single point (78 atoms, 12 k-points): 3.9 min on 32 vCPUs (Intel Xeon).", "Our DFT code, r²SCAN DFPT Γ-point phonons, permittivity and Born charges with their ground state (78 atoms, 16 k-points, further k-points of its own for the field's response): 7.1 min on 16 vCPUs (AMD EPYC).", "pydefect, finite-size charge corrections, 15 runs: 2 to 4 s each on 4 vCPUs, summing to 37 s.", "Its runs, timed or not, include those on the perfect crystal, and any on an element, but not those behind its hull of competing phases."]}}